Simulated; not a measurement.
{"formula": "LaCl3", "space_group": "P6_3/m", "property": "electric field gradients and quadrupole couplings", "method": {"name": "r²SCAN+rVV10", "program": "dft", "known_error": "In our tests on 74 crystals, 83 quadrupole couplings of various elements lay typically 10% from the measured ones, and within 25% four times in five, though small ones can be far off."}, "notes": ["The gradients are for atoms at rest. Vzz is the tensor's principal value of largest size. A coupling is the size of eQVzz/h, for the isotope's tabulated quadrupole moment Q (Stone, IAEA, INDC(NDS)-0833, 2021).", "The remaining notes are on the crystal's structure and ground state.", "The gap of a halide in r²SCAN+rVV10 is typically 25 to 35% too narrow, by our tests."], "caution": "The crystal's structure or ground state is in some doubt; see the notes after the results.", "structure": {"cell": {"a": 7.461, "c": 4.37}, "sites": [["La", "2c", "1/3", "2/3", 0.25], ["Cl", "6h", 0.3861, 0.0859, 0.25]], "relaxed_in": "r²SCAN+rVV10", "starting_structure": "a calculated one from the Materials Project"}, "values": {"sites": {"La": {"Vzz_1e21_V_per_m2": -2.89, "asymmetry": 0.0, "isotope": "139La", "quadrupole_coupling_size_MHz": 14.4, "highest_NQR_line_MHz": 3.08}, "Cl": {"Vzz_1e21_V_per_m2": -3.89, "asymmetry": 0.52, "Vzz_axis": "at right angles to c", "isotope": "35Cl", "quadrupole_coupling_size_MHz": 7.69, "highest_NQR_line_MHz": 4.01}}}, "measured": ["The measured quadrupole coupling of its Cl atoms is 7.91 MHz, for ³⁵Cl, at about 293 K, by solid-state NMR, on a powder (Altenhof et al., Physical Chemistry Chemical Physics, 2026).", "The measured asymmetry of the field gradient of its Cl atoms is 0.49, at about 293 K, by solid-state NMR, on a powder (Altenhof et al., Physical Chemistry Chemical Physics, 2026)."], "ground_state": {"method": "r²SCAN+rVV10", "program": "dft", "energy_above_hull_meV_per_atom": 0, "magnetic_order": "none"}, "notes_on_the_results": {"notes": ["By Löwdin's projections, Cl's p orbital along the axis of Vzz holds 1.86 electrons, and the two across it 1.78 each on average. These counts move charge from anions to cations, so they compare only between sites with like neighbours, and to about 0.03 electron. In our tests an imbalance of under 0.2 electron followed the gradient poorly.", "The remaining notes are on the crystal's structure and ground state.", "Learned potentials relaxed some other structures of this formula and put them higher, and DFT didn't calculate them, so one may still be lower."]}, "run_times": {"this_property": ["r²SCAN+rVV10 single point with electric field gradients (8 atoms, 225 k-points): 10 s on 4 vCPUs (AMD EPYC).", "r²SCAN+rVV10 single point (8 atoms, 225 k-points): 9 s on 4 vCPUs (AMD EPYC).", "Together these used 76 vCPU-seconds."]}}